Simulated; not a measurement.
{"formula": "MgGa2SiN4", "space_group": "I-42m", "property": "band gap under pressure", "method": {"name": "r²SCAN, from cells of slightly less and more volume with the shape and atoms relaxed, at 0 K", "program": "dft", "known_error": "In our tests of r²SCAN on nine mostly stiff crystals without moments, the gap's dE/d ln V was on average 1.0 eV from the measured one and its dE/dP 7 meV per GPa, though a soft crystal's error per GPa can be many times that."}, "notes": ["The remaining notes are on the crystal's structure and ground state.", "The gap in r²SCAN is typically 20 to 30% too narrow, by our tests."], "structure": {"cell": {"a": 4.538, "c": 8.505}, "sites": [["Mg", "2a", 0, 0, 0], ["Ga", "4d", 0, 0.5, 0.25], ["Si", "2b", 0, 0, 0.5], ["N", "8i", 0.2211, 0.2211, 0.3793]], "relaxed_in": "r²SCAN", "starting_structure": "a calculated one from the Alexandria database"}, "values": {"gap_slope_with_pressure_meV_per_GPa": 42.1, "gap_slope_with_log_volume_eV": -8.17, "least_direct_gap_slope_with_log_volume_eV": -8.12, "hydrostatic_bulk_modulus_GPa": 194}, "ground_state": {"method": "r²SCAN", "program": "dft", "energy_above_hull_meV_per_atom": 29, "band_gap_eV": 3.32, "magnetic_order": "none"}, "notes_on_the_results": {"notes": ["With 2% less and more volume (steps of 0.02 in ln V), and the shape and atoms relaxed, the pressure changes by +4.04 and −3.73 GPa, which is a bulk modulus of 194 GPa. Each 1% of volume changes a by 0.31% and c by 0.38%.", "The r²SCAN gap changes by +164 meV when squeezed and by −163 meV when stretched, so dE/d ln V is −8.17 eV and dE/dP is 42.1 meV per GPa.", "The least direct gap changes by +163 meV when squeezed and by −161 meV when stretched, so its dE/d ln V is −8.12 eV and its dE/dP is 41.8 meV per GPa."]}, "run_times": {"this_property": ["r²SCAN relaxation in a fixed cell, 5 runs (8 atoms, 432 k-points): from 8 s (1 step) to 13 s (3 steps) on 4 vCPUs (AMD EPYC), summing to 54 s.", "r²SCAN single point with band energies, 3 runs (8 atoms, 5×5×5 k-mesh, bands at 39 k-points): 5 to 8 s each on 4 vCPUs (AMD EPYC), summing to 19 s.", "Together these used 4.9 vCPU-minutes."]}}